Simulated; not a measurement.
{"series": "A free film of a compound in the phase polar orthorhombic (Pca2₁) with (001) faces, 3 layers of cations thick, at its crystal's own lattice, with 1 × (OH⁻ added on the polarisation's positive face and H⁺ added on its negative one) in the cell", "what_changes": "the compound", "about": "These values are gathered from the members' own records, and the series may have further members that aren't given here. A pair of members is compared in the methods that have both. The methods disagree on it if two put it in opposite orders, each by more than any stated margin, and it's otherwise too close to tell if one is within that margin. Signs are counted likewise. A percentage is null where the mean size is within the margin. Agreement between methods doesn't show that they're right.", "quantities": [{"quantity": "the mean surface energy of its two faces, against free H2O at 0 K, in J/m²", "methods_and_checks": ["Single points, in VASP unless another code is named, on r²SCAN+rVV10 structures that the learned potential PET-MAD searched, at 0 K with static nuclei. One-shot HSE06 is HSE06's energy and levels on r²SCAN+rVV10's orbitals, without self-consistency. It hasn't been checked against measurements. A search with twice the effort, from another seed, found a lower form, by over 0.02 J/m², in 3 of 34 films with an ending or moved ions that keep their phase. The largest gain was 0.09 J/m², or 8% of their mean surface energy. The records give the forms so found, but a film with no such start may have missed as much."], "members": [{"member": "HfO2", "note": "The bare film that its change counts from is only metastable, 0.84 J/m² over one that has left the phase, in r²SCAN+rVV10.", "r²SCAN+rVV10": 1.549, "r²SCAN": 1.352, "PBEsol": 1.255, "LDA": 1.356, "one-shot HSE06": 1.266, "HSE06": 1.261}, {"member": "ZrO2", "note": "The bare film that its change counts from is only metastable, 0.75 J/m² over one that has left the phase, in r²SCAN+rVV10.", "r²SCAN+rVV10": 1.399, "r²SCAN": 1.22, "PBEsol": 1.14, "LDA": 1.243, "one-shot HSE06": 1.159, "HSE06": 1.157}, {"member": "Hf0.5Zr0.5O2", "note": "The bare film that its change counts from is only metastable, 0.79 J/m² over one that has left the phase, in r²SCAN+rVV10.", "r²SCAN+rVV10": 1.466, "r²SCAN": 1.279, "PBEsol": 1.192, "LDA": 1.291, "one-shot HSE06": 1.207, "HSE06": 1.204}], "agreement": {"margin": 0.02, "all methods": {"on_each_member's_sign": {"agree": 3, "disagree": 0}, "on_each_pair's_order": {"agree": 3, "disagree": 0}}, "r²SCAN against r²SCAN+rVV10": {"on_each_member's_sign": {"agree": 3, "disagree": 0}, "on_each_pair's_order": {"agree": 3, "disagree": 0}, "mean_difference": -0.188, "mean_absolute_difference_as_percent_of_the_mean_size": 12.8, "mean_absolute_difference_in_changes_between_members_as_percent_of_their_mean_size": 12.0}, "PBEsol against r²SCAN+rVV10": {"on_each_member's_sign": {"agree": 3, "disagree": 0}, "on_each_pair's_order": {"agree": 3, "disagree": 0}, "mean_difference": -0.276, "mean_absolute_difference_as_percent_of_the_mean_size": 18.7, "mean_absolute_difference_in_changes_between_members_as_percent_of_their_mean_size": 23.3}, "LDA against r²SCAN+rVV10": {"on_each_member's_sign": {"agree": 3, "disagree": 0}, "on_each_pair's_order": {"agree": 3, "disagree": 0}, "mean_difference": -0.175, "mean_absolute_difference_as_percent_of_the_mean_size": 11.9, "mean_absolute_difference_in_changes_between_members_as_percent_of_their_mean_size": 24.7}, "one-shot HSE06 against r²SCAN+rVV10": {"on_each_member's_sign": {"agree": 3, "disagree": 0}, "on_each_pair's_order": {"agree": 3, "disagree": 0}, "mean_difference": -0.261, "mean_absolute_difference_as_percent_of_the_mean_size": 17.7, "mean_absolute_difference_in_changes_between_members_as_percent_of_their_mean_size": 28.7}, "HSE06 against r²SCAN+rVV10": {"on_each_member's_sign": {"agree": 3, "disagree": 0}, "on_each_pair's_order": {"agree": 3, "disagree": 0}, "mean_difference": -0.264, "mean_absolute_difference_as_percent_of_the_mean_size": 17.9, "mean_absolute_difference_in_changes_between_members_as_percent_of_their_mean_size": 30.7}}}, {"quantity": "the film's energy over the compound's usual crystal, against free H2O at 0 K, in meV per cation", "methods_and_checks": ["Single points, in VASP unless another code is named, on r²SCAN+rVV10 structures that the learned potential PET-MAD searched, at 0 K with static nuclei. One-shot HSE06 is HSE06's energy and levels on r²SCAN+rVV10's orbitals, without self-consistency. It hasn't been checked against measurements. A search with twice the effort, from another seed, found a lower form, by over 0.02 J/m², in 3 of 34 films with an ending or moved ions that keep their phase. The largest gain was 0.09 J/m², or 8% of their mean surface energy. The records give the forms so found, but a film with no such start may have missed as much."], "members": [{"member": "HfO2", "note": "The bare film that its change counts from is only metastable, 0.84 J/m² over one that has left the phase, in r²SCAN+rVV10.", "r²SCAN+rVV10": 888.9, "r²SCAN": 798.9, "PBEsol": 744.2, "LDA": 787.6, "one-shot HSE06": 761.7, "HSE06": 759.7}, {"member": "ZrO2", "note": "The bare film that its change counts from is only metastable, 0.75 J/m² over one that has left the phase, in r²SCAN+rVV10.", "r²SCAN+rVV10": 811.8, "r²SCAN": 727.4, "PBEsol": 685.2, "LDA": 730.4, "one-shot HSE06": 706.2, "HSE06": 705.2}, {"member": "Hf0.5Zr0.5O2", "note": "The bare film that its change counts from is only metastable, 0.79 J/m² over one that has left the phase, in r²SCAN+rVV10.", "r²SCAN+rVV10": 846.2, "r²SCAN": 759.0, "PBEsol": 711.4, "LDA": 754.3, "one-shot HSE06": 731.0, "HSE06": 729.3}], "agreement": {"margin": 3.0, "all methods": {"on_each_member's_sign": {"agree": 3, "disagree": 0}, "on_each_pair's_order": {"agree": 3, "disagree": 0}}, "r²SCAN against r²SCAN+rVV10": {"on_each_member's_sign": {"agree": 3, "disagree": 0}, "on_each_pair's_order": {"agree": 3, "disagree": 0}, "mean_difference": -87.2, "mean_absolute_difference_as_percent_of_the_mean_size": 10.3, "mean_absolute_difference_in_changes_between_members_as_percent_of_their_mean_size": 7.3}, "PBEsol against r²SCAN+rVV10": {"on_each_member's_sign": {"agree": 3, "disagree": 0}, "on_each_pair's_order": {"agree": 3, "disagree": 0}, "mean_difference": -135.0, "mean_absolute_difference_as_percent_of_the_mean_size": 15.9, "mean_absolute_difference_in_changes_between_members_as_percent_of_their_mean_size": 23.5}, "LDA against r²SCAN+rVV10": {"on_each_member's_sign": {"agree": 3, "disagree": 0}, "on_each_pair's_order": {"agree": 3, "disagree": 0}, "mean_difference": -91.5, "mean_absolute_difference_as_percent_of_the_mean_size": 10.8, "mean_absolute_difference_in_changes_between_members_as_percent_of_their_mean_size": 25.8}, "one-shot HSE06 against r²SCAN+rVV10": {"on_each_member's_sign": {"agree": 3, "disagree": 0}, "on_each_pair's_order": {"agree": 3, "disagree": 0}, "mean_difference": -116.0, "mean_absolute_difference_as_percent_of_the_mean_size": 13.7, "mean_absolute_difference_in_changes_between_members_as_percent_of_their_mean_size": 28.0}, "HSE06 against r²SCAN+rVV10": {"on_each_member's_sign": {"agree": 3, "disagree": 0}, "on_each_pair's_order": {"agree": 3, "disagree": 0}, "mean_difference": -118.0, "mean_absolute_difference_as_percent_of_the_mean_size": 13.8, "mean_absolute_difference_in_changes_between_members_as_percent_of_their_mean_size": 29.3}}}, {"quantity": "the film's gap, in eV", "methods_and_checks": ["Single points, in VASP unless another code is named, on r²SCAN+rVV10 structures that the learned potential PET-MAD searched, at 0 K with static nuclei. One-shot HSE06 is HSE06's energy and levels on r²SCAN+rVV10's orbitals, without self-consistency. The crystals' ionisation energies in HSE06, one-shot or self-consistent, against 9 from photoemission on oxides and GaN: 7% off on average (our mark is 10%), and 3 are too large in size; the changes between them are 71% off (mark 50%), and 24 of 27 go the right way. This missed our marks. A search with twice the effort, from another seed, found a lower form, by over 0.02 J/m², in 3 of 34 films with an ending or moved ions that keep their phase. The largest gain was 0.09 J/m², or 8% of their mean surface energy. The records give the forms so found, but a film with no such start may have missed as much. With hydrogen on the faces, the levels depend on which of several nearly tied arrangements is lowest. In 33 of our first 94 watered films with several forms, those within 0.1 eV of each other differed by over 0.5 eV in the vacuum's step, and by up to 1.9 eV, or 30% of an ionisation energy. One-shot gaps are wider than self-consistent ones by 10% in TiO2, 32% in CeO2, and within 5% of them in our other compounds that had both."], "members": [{"member": "HfO2", "note": "The bare film that its change counts from is only metastable, 0.84 J/m² over one that has left the phase, in r²SCAN+rVV10.", "r²SCAN+rVV10": 3.73, "one-shot HSE06": 4.92, "HSE06": 4.81}, {"member": "ZrO2", "note": "The bare film that its change counts from is only metastable, 0.75 J/m² over one that has left the phase, in r²SCAN+rVV10.", "r²SCAN+rVV10": 3.51, "one-shot HSE06": 4.76, "HSE06": 4.66}, {"member": "Hf0.5Zr0.5O2", "note": "The bare film that its change counts from is only metastable, 0.79 J/m² over one that has left the phase, in r²SCAN+rVV10.", "r²SCAN+rVV10": 3.59, "one-shot HSE06": 4.86, "HSE06": 4.75}], "agreement": {"margin": 0.05, "all methods": {"on_each_member's_sign": {"agree": 3, "disagree": 0}, "on_each_pair's_order": {"agree": 3, "disagree": 0}}, "one-shot HSE06 against r²SCAN+rVV10": {"on_each_member's_sign": {"agree": 3, "disagree": 0}, "on_each_pair's_order": {"agree": 3, "disagree": 0}, "mean_difference": 1.24, "mean_absolute_difference_as_percent_of_the_mean_size": 34.3, "mean_absolute_difference_in_changes_between_members_as_percent_of_their_mean_size": 36.4}, "HSE06 against r²SCAN+rVV10": {"on_each_member's_sign": {"agree": 3, "disagree": 0}, "on_each_pair's_order": {"agree": 3, "disagree": 0}, "mean_difference": 1.13, "mean_absolute_difference_as_percent_of_the_mean_size": 31.3, "mean_absolute_difference_in_changes_between_members_as_percent_of_their_mean_size": 36.4}}}, {"quantity": "the crystal's ionisation energy through the film's faces, as their mean, in eV", "methods_and_checks": ["Single points, in VASP unless another code is named, on r²SCAN+rVV10 structures that the learned potential PET-MAD searched, at 0 K with static nuclei. One-shot HSE06 is HSE06's energy and levels on r²SCAN+rVV10's orbitals, without self-consistency. The crystals' ionisation energies in HSE06, one-shot or self-consistent, against 9 from photoemission on oxides and GaN: 7% off on average (our mark is 10%), and 3 are too large in size; the changes between them are 71% off (mark 50%), and 24 of 27 go the right way. This missed our marks. A search with twice the effort, from another seed, found a lower form, by over 0.02 J/m², in 3 of 34 films with an ending or moved ions that keep their phase. The largest gain was 0.09 J/m², or 8% of their mean surface energy. The records give the forms so found, but a film with no such start may have missed as much. With hydrogen on the faces, the levels depend on which of several nearly tied arrangements is lowest. In 33 of our first 94 watered films with several forms, those within 0.1 eV of each other differed by over 0.5 eV in the vacuum's step, and by up to 1.9 eV, or 30% of an ionisation energy. One-shot gaps are wider than self-consistent ones by 10% in TiO2, 32% in CeO2, and within 5% of them in our other compounds that had both."], "members": [{"member": "HfO2", "note": "The bare film that its change counts from is only metastable, 0.84 J/m² over one that has left the phase, in r²SCAN+rVV10.", "r²SCAN+rVV10": 7.11, "one-shot HSE06": 7.87, "HSE06": 7.84}, {"member": "ZrO2", "note": "The bare film that its change counts from is only metastable, 0.75 J/m² over one that has left the phase, in r²SCAN+rVV10.", "r²SCAN+rVV10": 7.01, "one-shot HSE06": 7.76, "HSE06": 7.74}, {"member": "Hf0.5Zr0.5O2", "note": "The bare film that its change counts from is only metastable, 0.79 J/m² over one that has left the phase, in r²SCAN+rVV10.", "r²SCAN+rVV10": 7.1, "one-shot HSE06": 7.85, "HSE06": 7.82}], "agreement": {"margin": 0.05, "all methods": {"on_each_member's_sign": {"agree": 3, "disagree": 0}, "on_each_pair's_order": {"agree": 2, "disagree": 0, "too_close_to_tell": 1}}, "one-shot HSE06 against r²SCAN+rVV10": {"on_each_member's_sign": {"agree": 3, "disagree": 0}, "on_each_pair's_order": {"agree": 2, "disagree": 0, "too_close_to_tell": 1}, "mean_difference": 0.753, "mean_absolute_difference_as_percent_of_the_mean_size": 10.7, "mean_absolute_difference_in_changes_between_members_as_percent_of_their_mean_size": 10.0}, "HSE06 against r²SCAN+rVV10": {"on_each_member's_sign": {"agree": 3, "disagree": 0}, "on_each_pair's_order": {"agree": 2, "disagree": 0, "too_close_to_tell": 1}, "mean_difference": 0.727, "mean_absolute_difference_as_percent_of_the_mean_size": 10.3, "mean_absolute_difference_in_changes_between_members_as_percent_of_their_mean_size": 10.0}}}, {"quantity": "the energy of the change from the bare film, against free H2O at 0 K, in eV for each pair of charges", "methods_and_checks": ["Single points, in VASP unless another code is named, on r²SCAN+rVV10 structures that the learned potential PET-MAD searched, at 0 K with static nuclei. One-shot HSE06 is HSE06's energy and levels on r²SCAN+rVV10's orbitals, without self-consistency. It hasn't been checked against measurements. A search with twice the effort, from another seed, found a lower form, by over 0.02 J/m², in 3 of 34 films with an ending or moved ions that keep their phase. The largest gain was 0.09 J/m², or 8% of their mean surface energy. The records give the forms so found, but a film with no such start may have missed as much."], "members": [{"member": "HfO2", "note": "The bare film that its change counts from is only metastable, 0.84 J/m² over one that has left the phase, in r²SCAN+rVV10.", "r²SCAN+rVV10": -3.745, "r²SCAN": -3.549, "PBEsol": -3.436, "LDA": -3.909, "one-shot HSE06": -3.305, "HSE06": -3.299}, {"member": "ZrO2", "note": "The bare film that its change counts from is only metastable, 0.75 J/m² over one that has left the phase, in r²SCAN+rVV10.", "r²SCAN+rVV10": -3.418, "r²SCAN": -3.233, "PBEsol": -3.106, "LDA": -3.577, "one-shot HSE06": -3.021, "HSE06": -3.027}, {"member": "Hf0.5Zr0.5O2", "note": "The bare film that its change counts from is only metastable, 0.79 J/m² over one that has left the phase, in r²SCAN+rVV10.", "r²SCAN+rVV10": -3.56, "r²SCAN": -3.368, "PBEsol": -3.255, "LDA": -3.74, "one-shot HSE06": -3.14, "HSE06": -3.142}], "agreement": {"margin": 0.03, "all methods": {"on_each_member's_sign": {"agree": 3, "disagree": 0}, "on_each_pair's_order": {"agree": 3, "disagree": 0}}, "r²SCAN against r²SCAN+rVV10": {"on_each_member's_sign": {"agree": 3, "disagree": 0}, "on_each_pair's_order": {"agree": 3, "disagree": 0}, "mean_difference": 0.191, "mean_absolute_difference_as_percent_of_the_mean_size": 5.3, "mean_absolute_difference_in_changes_between_members_as_percent_of_their_mean_size": 3.4}, "PBEsol against r²SCAN+rVV10": {"on_each_member's_sign": {"agree": 3, "disagree": 0}, "on_each_pair's_order": {"agree": 3, "disagree": 0}, "mean_difference": 0.309, "mean_absolute_difference_as_percent_of_the_mean_size": 8.6, "mean_absolute_difference_in_changes_between_members_as_percent_of_their_mean_size": 2.1}, "LDA against r²SCAN+rVV10": {"on_each_member's_sign": {"agree": 3, "disagree": 0}, "on_each_pair's_order": {"agree": 3, "disagree": 0}, "mean_difference": -0.168, "mean_absolute_difference_as_percent_of_the_mean_size": 4.7, "mean_absolute_difference_in_changes_between_members_as_percent_of_their_mean_size": 6.4}, "one-shot HSE06 against r²SCAN+rVV10": {"on_each_member's_sign": {"agree": 3, "disagree": 0}, "on_each_pair's_order": {"agree": 3, "disagree": 0}, "mean_difference": 0.419, "mean_absolute_difference_as_percent_of_the_mean_size": 11.7, "mean_absolute_difference_in_changes_between_members_as_percent_of_their_mean_size": 13.1}, "HSE06 against r²SCAN+rVV10": {"on_each_member's_sign": {"agree": 3, "disagree": 0}, "on_each_pair's_order": {"agree": 3, "disagree": 0}, "mean_difference": 0.418, "mean_absolute_difference_as_percent_of_the_mean_size": 11.7, "mean_absolute_difference_in_changes_between_members_as_percent_of_their_mean_size": 16.8}}}, {"quantity": "the mean surface stress, in N/m", "methods_and_checks": ["Single points, in VASP unless another code is named, on r²SCAN+rVV10 structures that the learned potential PET-MAD searched, at 0 K with static nuclei. One-shot HSE06 is HSE06's energy and levels on r²SCAN+rVV10's orbitals, without self-consistency. It hasn't been checked against measurements. A search with twice the effort, from another seed, found a lower form, by over 0.02 J/m², in 3 of 34 films with an ending or moved ions that keep their phase. The largest gain was 0.09 J/m², or 8% of their mean surface energy. The records give the forms so found, but a film with no such start may have missed as much."], "members": [{"member": "HfO2", "note": "The bare film that its change counts from is only metastable, 0.84 J/m² over one that has left the phase, in r²SCAN+rVV10.", "r²SCAN+rVV10": 0.53}, {"member": "ZrO2", "note": "The bare film that its change counts from is only metastable, 0.75 J/m² over one that has left the phase, in r²SCAN+rVV10.", "r²SCAN+rVV10": 0.56}, {"member": "Hf0.5Zr0.5O2", "note": "The bare film that its change counts from is only metastable, 0.79 J/m² over one that has left the phase, in r²SCAN+rVV10.", "r²SCAN+rVV10": 0.56}]}, {"quantity": "the vacuum's level beside the polarisation's negative face, over that beside its positive one, in eV", "methods_and_checks": ["Single points, in VASP unless another code is named, on r²SCAN+rVV10 structures that the learned potential PET-MAD searched, at 0 K with static nuclei. One-shot HSE06 is HSE06's energy and levels on r²SCAN+rVV10's orbitals, without self-consistency. It hasn't been checked against measurements. A search with twice the effort, from another seed, found a lower form, by over 0.02 J/m², in 3 of 34 films with an ending or moved ions that keep their phase. The largest gain was 0.09 J/m², or 8% of their mean surface energy. The records give the forms so found, but a film with no such start may have missed as much. With hydrogen on the faces, the levels depend on which of several nearly tied arrangements is lowest. In 33 of our first 94 watered films with several forms, those within 0.1 eV of each other differed by over 0.5 eV in the vacuum's step, and by up to 1.9 eV, or 30% of an ionisation energy."], "members": [{"member": "HfO2", "note": "The bare film that its change counts from is only metastable, 0.84 J/m² over one that has left the phase, in r²SCAN+rVV10.", "r²SCAN+rVV10": 0.25, "r²SCAN": 0.25, "PBEsol": 0.19, "LDA": 0.17}, {"member": "ZrO2", "note": "The bare film that its change counts from is only metastable, 0.75 J/m² over one that has left the phase, in r²SCAN+rVV10.", "r²SCAN+rVV10": 0.25, "r²SCAN": 0.25, "PBEsol": 0.19, "LDA": 0.18}, {"member": "Hf0.5Zr0.5O2", "note": "The bare film that its change counts from is only metastable, 0.79 J/m² over one that has left the phase, in r²SCAN+rVV10.", "r²SCAN+rVV10": 0.29, "r²SCAN": 0.29, "PBEsol": 0.23, "LDA": 0.22}], "agreement": {"margin": 0.05, "all methods": {"on_each_member's_sign": {"agree": 3, "disagree": 0}, "on_each_pair's_order": {"agree": 0, "disagree": 0, "too_close_to_tell": 3}}, "r²SCAN against r²SCAN+rVV10": {"on_each_member's_sign": {"agree": 3, "disagree": 0}, "on_each_pair's_order": {"agree": 0, "disagree": 0, "too_close_to_tell": 3}, "mean_difference": 0.0, "mean_absolute_difference_as_percent_of_the_mean_size": 0.0, "mean_absolute_difference_in_changes_between_members_as_percent_of_their_mean_size": null}, "PBEsol against r²SCAN+rVV10": {"on_each_member's_sign": {"agree": 3, "disagree": 0}, "on_each_pair's_order": {"agree": 0, "disagree": 0, "too_close_to_tell": 3}, "mean_difference": -0.06, "mean_absolute_difference_as_percent_of_the_mean_size": 22.8, "mean_absolute_difference_in_changes_between_members_as_percent_of_their_mean_size": null}, "LDA against r²SCAN+rVV10": {"on_each_member's_sign": {"agree": 3, "disagree": 0}, "on_each_pair's_order": {"agree": 0, "disagree": 0, "too_close_to_tell": 3}, "mean_difference": -0.0733, "mean_absolute_difference_as_percent_of_the_mean_size": 27.8, "mean_absolute_difference_in_changes_between_members_as_percent_of_their_mean_size": null}}}, {"quantity": "the polar shift in the film's middle, as a percentage of the crystal's", "methods_and_checks": ["Single points, in VASP unless another code is named, on r²SCAN+rVV10 structures that the learned potential PET-MAD searched, at 0 K with static nuclei. One-shot HSE06 is HSE06's energy and levels on r²SCAN+rVV10's orbitals, without self-consistency. It hasn't been checked against measurements. A search with twice the effort, from another seed, found a lower form, by over 0.02 J/m², in 3 of 34 films with an ending or moved ions that keep their phase. The largest gain was 0.09 J/m², or 8% of their mean surface energy. The records give the forms so found, but a film with no such start may have missed as much. With hydrogen on the faces, the levels depend on which of several nearly tied arrangements is lowest. In 33 of our first 94 watered films with several forms, those within 0.1 eV of each other differed by over 0.5 eV in the vacuum's step, and by up to 1.9 eV, or 30% of an ionisation energy."], "members": [{"member": "HfO2", "note": "The bare film that its change counts from is only metastable, 0.84 J/m² over one that has left the phase, in r²SCAN+rVV10.", "r²SCAN+rVV10": 114.0}, {"member": "ZrO2", "note": "The bare film that its change counts from is only metastable, 0.75 J/m² over one that has left the phase, in r²SCAN+rVV10.", "r²SCAN+rVV10": 114.0}, {"member": "Hf0.5Zr0.5O2", "note": "The bare film that its change counts from is only metastable, 0.79 J/m² over one that has left the phase, in r²SCAN+rVV10.", "r²SCAN+rVV10": 114.0}]}]}